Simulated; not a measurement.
{"formula": "C9H10AgNO2", "space_group": "P2_1", "property": "spin–orbit splittings at the band edges", "method": {"name": "r²SCAN with spin–orbit coupling", "program": "dft", "known_error": "In our tests on 11 semiconductors with no atom heavier than tellurium, r²SCAN's split-off energies were typically 5% under the measured ones (in Carrier and Wei, arXiv:cond-mat/0403409), while its gaps are usually too narrow, and its spin splittings have had only one test against measurement (Sakano et al., arXiv:1205.3005)."}, "notes": ["The bands, and so the gap, were made self-consistent with spin–orbit coupling, with no atom moved.", "Coordinates of k are in the reciprocal axes of the conventional cell.", "The remaining notes are on the crystal's structure and ground state.", "r²SCAN+rVV10 puts Cu's and Ag's filled d levels too high, so such a compound's gap is typically 0.6 to 1.1 eV too narrow, and can close."], "structure": {"cell": {"a": 7.23, "b": 6.264, "c": 9.706, "beta": 105.96}, "sites": [["Ag", "2a", 0.077, -0.0081, 0.1127], ["C", "2a", 0.0435, 0.4342, 0.2689], ["C", "2a", 0.0524, 0.1348, 0.4257], ["C", "2a", 0.0513, 0.7644, 0.6862], ["C", "2a", 0.2365, 0.4768, 0.3367], ["C", "2a", 0.2433, 0.1797, 0.4954], ["C", "2a", 0.2636, 0.7285, 0.7482], ["C", "2a", 0.3161, 0.5214, 0.8346], ["C", "2a", 0.3358, 0.3512, 0.4516], ["C", "2a", 0.465, 0.0141, 0.112], ["O", "2a", 0.385, 0.1076, -0.0022], ["O", "2a", 0.3766, 0.921, 0.1919], ["N", "2a", 0.2292, 0.516, 0.9552], ["H", "2a", 0.02, 0.5033, 0.5386], ["H", "2a", 0.0374, 0.0371, 0.8171], ["H", "2a", 0.2821, 0.64, 1.0228], ["H", "2a", 0.2771, 0.3786, 1.0104], ["H", "2a", 0.2647, 0.3827, 0.7667], ["H", "2a", 0.3072, 0.6115, 0.3021], ["H", "2a", 0.3191, 0.0842, 0.5866], ["H", "2a", 0.3267, 0.8629, 0.8172], ["H", "2a", 0.3325, 0.7201, 0.661], ["H", "2a", 0.4829, 0.3884, 0.5098]], "relaxed_in": "r²SCAN+rVV10", "starting_structure": "a measured one from the Crystallography Open Database"}, "values": {"r²SCAN_gap_without_the_coupling_eV": 3.77, "r²SCAN_gap_with_the_coupling_eV": 3.75, "valence_top_at": "Γ", "conduction_bottom_at": "near k = (0.33, 0, 0.17)", "valence_spin_splitting_meV": 0, "valence_spin_splitting_coefficient_α_eV_Å": "under 0.05", "conduction_spin_splitting_meV": 11}, "ground_state": {"method": "r²SCAN+rVV10", "program": "dft", "energy_above_hull_meV_per_atom": 170, "magnetic_order": "none"}, "notes_on_the_results": {"notes": ["Without the coupling, neither edge is a threefold level that lies clear of the other bands, so no split-off energy is given.", "Spins at the valence edge: the band's two branches lie within 1 meV of each other. Near Γ they have no splitting that is linear in k, or one with a coefficient under 0.05 eV Å. The fit gives about 0.044, which is too small to be resolved here.", "Spins at the conduction edge: the band's two branches lie 11 meV apart. The edge lies 0.161 Å⁻¹ from the zone-boundary point k = (0.5, 0, 0), where time reversal makes them meet, and 19 meV lower than the band there. That is more than the splitting, so the edge has been moved by something else, and no linear coefficient describes it. Close to that point the band's branches part by 2αk, with α of 0.06 eV Å along [2 0 −3] and next to nothing across it, which doesn't count as the edge's.", "The remaining notes are on the crystal's structure and ground state.", "Its volume ends 6% smaller than in the measured structure from which it began. The calculation leaves out thermal and zero-point expansion."]}, "run_times": {"this_property": ["r²SCAN single point (46 atoms, 24 k-points): 24 s on 4 vCPUs (AMD EPYC).", "r²SCAN single point (46 atoms, 90 k-points): 26 s on 16 vCPUs (AMD EPYC).", "r²SCAN single point with band energies, 2 runs (46 atoms, 24 k-points): 16 s (bands at 27 k-points) and 32 s (bands at 71 k-points) on 16 vCPUs (AMD EPYC).", "r²SCAN+SOC single point with band energies (46 atoms, 24 k-points, with a search for the band edges over many further k-points): 2.0 min on 16 vCPUs (AMD EPYC).", "Together these used 53 vCPU-minutes."]}}